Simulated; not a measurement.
{"formula": "LaScCu2Sn2", "space_group": "P-3m1", "property": "plasma frequency and Fermi velocity", "method": {"name": "r²SCAN", "program": "The DFT code and BoltzTraP2 26.3.1", "known_error": "In our tests on 28 metals, its plasma frequencies missed the measured ones by 13% in the median and were mostly too high, most of all in the magnets Fe and FeSn, at 1.7 and 2.6 times the measured."}, "notes": ["BoltzTraP2 interpolated the bands from 202 irreducible k-points. The sums over the Fermi surface are at 300 K, without spin–orbit coupling. The plasma frequency is Drude's, unscreened. All electrons are taken to have one mean free path λ, which isn't calculated. Correlations that make electrons heavier are left out."], "values": {"plasma_frequency_eV": 2.68, "rms_fermi_velocity_1e5_m_per_s": 4.1, "resistivity_times_mean_free_path_1e-16_ohm_m2": 31.2, "lowest_plasma_frequency_eV": 1.79, "highest_plasma_frequency_eV": 3.03, "resistivity_times_mean_free_path_along_best_axis_1e-16_ohm_m2": 25.9, "resistivity_times_mean_free_path_along_worst_axis_1e-16_ohm_m2": 52.8}, "structure": {"cell": {"a": 4.475, "c": 7.569}, "sites": [["La", "1a", 0, 0, 0], ["Sc", "1b", 0, 0, 0.5], ["Cu", "2d", "1/3", "2/3", 0.3367], ["Sn", "2d", "1/3", "2/3", 0.7242]], "relaxed_in": "r²SCAN", "starting_structure": "a calculated one from the Open Quantum Materials Database"}, "ground_state": {"method": "r²SCAN", "program": "dft", "energy_above_hull_meV_per_atom": 5, "magnetic_order": "none"}, "notes_on_the_results": {"notes": ["The plasma frequency is 3.03 eV in the ab plane and 1.79 along c, with a root mean square of 2.68. On their own k-mesh, these sums have 0.36 states per eV and atom at the Fermi level.", "The resistivity times λ is 25.9 × 10⁻¹⁶ Ω m² in the ab plane and 52.8 along c, with a harmonic mean of 31.2.", "The remaining notes are on the crystal's structure and ground state.", "The crystal's relaxation began in space group P3m1 with 6 atoms in the primitive cell, and ended within 0.03 Å of the higher symmetry of space group P-3m1."]}, "run_times": {"this_property": ["r²SCAN single point with band energies, 2 runs (6 atoms, 450 k-points): 11 s (bands at 76 k-points) and 27 s (bands at 202 k-points) on 4 vCPUs (AMD EPYC).", "r²SCAN single point with band energies (6 atoms, 450 k-points, bands at 320 k-points): 10 s on 16 vCPUs (AMD EPYC).", "BoltzTraP2, band interpolation and Boltzmann transport, 2 runs (6 atoms, 5 bands): 4 s (76 irreducible k-points) and 5 s (202 irreducible k-points) on 4 vCPUs (AMD EPYC).", "Together these used 5.8 vCPU-minutes."]}}